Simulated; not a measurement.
{"formula": "Ag3ClF4", "space_group": "Cc", "property": "magnetic ground state among collinear orders", "method": {"name": "r²SCAN", "program": "dft", "known_error": "On insulators without a U in our tests, it told rightly whether a magnet has a net moment or is an antiferromagnet in 124 of 135, missed measured ordered moments by 0.4 μB on average, and gave an order to 9 of 22 that really have none. Its competing phases and elements may have used any of our builds. Put on one zero, their energies agreed within 0.13 meV per atom in nine of ten, but about one magnetic run in fifty ended in another state."}, "notes": ["The moments are spins alone, and a site's is that within a sphere whose radius is about 0.4 of its atom's shortest bond.", "A label such as Ag1 counts that element's sites, in the structure's order."], "caution": "Some of these results are doubtful; see the notes after them.", "structure": {"cell": {"a": 13.103, "b": 5.802, "c": 7.656, "beta": 111.77}, "sites": [["Ag", "4a", 0, -0.0014, 0], ["Ag", "4a", 0.1017, 0.4919, 0.2313], ["Ag", "4a", 0.3032, -0.0013, 0.1272], ["Cl", "4a", 0.3047, 0.2649, 0.8788], ["F", "4a", 0.0962, 0.317, 0.4779], ["F", "4a", 0.1832, 0.2031, 0.1797], ["F", "4a", 0.4176, 0.2116, 0.5692], ["F", "4a", 0.5159, 0.2871, 0.2694]], "relaxed_in": "r²SCAN", "starting_structure": "a calculated one from the Alexandria database"}, "values": {"magnetic_order": "ferrimagnetic", "kind_of_order_is_decided_in_this_method": true, "net_moment_μB_per_formula_unit": 0.0, "site_moments_μB": {"Ag1": -0.13, "Ag2": 0.37, "Ag3": -0.22, "Cl": -0.09, "F1": 0.1, "F2": 0.04, "F3": -0.11, "F4": 0.05}, "list_of_orders": [{"order": "the ground state's order (spins opposed in all of the Ag2–Ag3 pairs at 3.69 Å, none of the Ag3–Ag3 pairs at 3.83 Å and all of the Ag2–Ag3 pairs at 4.17 Å)", "energy_meV_per_magnetic_atom": 0}, {"order": "spins opposed in half of the Ag1–Ag2 pairs at 3.37 Å, half of the Ag2–Ag3 pairs at 3.69 Å, half of the Ag1–Ag3 pairs at 3.72 Å, all of the Ag3–Ag3 pairs at 3.83 Å, half of the Ag1–Ag2 pairs at 4.10 Å, all of the Ag2–Ag3 pairs at 4.17 Å and half of the bridged Ag1–Ag3 pairs at 4.23 Å", "energy_meV_per_magnetic_atom": 0.9}, {"order": "spins opposed in none of the Ag1–Ag2 pairs at 3.37 Å, none of the Ag2–Ag3 pairs at 3.69 Å, all of the Ag1–Ag3 pairs at 3.72 Å, none of the Ag3–Ag3 pairs at 3.83 Å, none of the Ag1–Ag2 pairs at 4.10 Å, all of the Ag2–Ag3 pairs at 4.17 Å and none of the bridged Ag1–Ag3 pairs at 4.23 Å", "energy_meV_per_magnetic_atom": 1.1}]}, "ground_state": {"method": "r²SCAN", "program": "dft", "energy_above_hull_meV_per_atom": 16}, "notes_on_the_results": {"notes": ["By their coarse meshes of k-points, the list's energies can be several meV off.", "The crystal's relaxation moved far from the starting structure.", "Spins are opposed in all of the Ag2–Ag3 pairs at 3.69 Å and in none of the Ag3–Ag3 pairs at 3.83 Å. The pairs that F bridges at over 140° are Ag–F–Ag at 4.17 Å (161°), all opposed.", "This is the lowest state found from 18 collinear starts. The list's distances and energies, per magnetic atom, are from rougher runs with fewer k-points, on the structure relaxed from parallel spins. Some spins of a parallel start turned over by themselves, so there is no relaxed parallel state to compare with. The list leaves out further states, from +3.0 up. The atoms that count as magnetic here are 2/3 of the Ag.", "Without a U, the gap in r²SCAN of a compound with moments on an open d shell can be several times too narrow."]}}